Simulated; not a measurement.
{"subject": "Segregation of O to the coincidence interface of Cu(001) with TiN(001)", "series": ["Guests at the coincidence interface of Cu(001) with TiN(001), in which the guest changes", "O at the interfaces of Cu (fcc), in which the other material or the faces that meet changes"], "method": "Plane-wave PAW r²SCAN, at a cutoff of 540 eV, with no spin–orbit coupling, zero-point energy or entropy. The periodic cell has 177 sites and one guest for every 0.83 nm² of the interface, 9.1 Å from its images. Its size is fixed, and its second interface, whose atoms are held, is 15.0 Å away across the Cu. The learned potential PET-MAD proposed forms at the interface from 76 starts. r²SCAN relaxed 8 of those forms, mostly the likeliest to be lowest. The perfect crystal, in a cell of 108 sites, was searched likewise. The starts had the guest both on sites and in holes, and an atom that it replaces goes to the perfect crystal. A guest beside a vacancy wasn't tried, and a large one may lie lower there. Nor was it tried on the sites of the TiN or inside that, where it may lie lower. Relaxations ran to 0.015 eV/Å, looser than the program's default, on 5 k-points with a Gaussian smearing of 0.25 eV. Each energy is a single point on 30 k-points, at a smearing of 0.15 eV, with a search for lower electronic states, extrapolated to no smearing. In those the program solves a few k-points and interpolates to the rest, which isn't its default, and the search's trials take a coarser mesh. The other cells' meshes are about as dense. The other methods are such single points on r²SCAN's lowest structures, scaled to their own volume of Cu: PBEsol (510 eV, lengths × 0.9964) and RPBE (510 eV, lengths × 1.0269). Neighbours are an element's atoms up to 1.25 times as far as its nearest. A segregation energy is a form's energy less that of the guest's lowest form in the perfect crystal, so a negative one means that the interface binds it. Whether the guest would dissolve or precipitate isn't tested.", "known_errors": "In our tests on 6 cases at interfaces, twice the area moved the lowest segregation energy by 0.04 eV on average (8% of the mean size, and at most 0.11 eV), and the change in the work of separation by 0.07 eV on average (8% of the mean size, and at most 0.18 eV). Harder searches on other potentials found a form over 0.05 eV lower, in the bulk or at the interface, in none of 20 random cases, and on the faces in 4 of 20. None of those tests had a compound wire or SiO2. ", "lab_check": "Too few measurements could be compared to pass or fail our segregation energies at interfaces. Against the only one, a loosely measured enthalpy at Al's interface with Al₂O₃, r²SCAN bound the guest too weakly, by 57% of the measured size.", "clean_interface": {"method": "r²SCAN", "surface_cells_of_wire_and_partner": [13, 9], "angle_between_their_shortest_lattice_vectors_deg": 33.7, "wire_strain_percent": 0, "partner_principal_strains_percent": [1.5, 1.5], "wire_thickness_A": 15.0, "partner_thickness_A": 8.6, "wire_atoms_in_a_full_layer": 13, "wire_atoms_added_at_the_interface": 1, "wires_outer_layers": [{"atoms": 14, "spacing_from_the_partners_first_layer_A": 2.32}], "pairs_across_the_interface": {"Cu-N": {"shortest_A": 1.99, "within_2.44_A": {"pairs_per_nm2": 7.2, "mean_A": 2.01}}, "Cu-Ti": {"shortest_A": 2.67, "within_3.5_A": {"pairs_per_nm2": 45.7, "mean_A": 2.96}}}, "work_of_separation_J_m2": 1.44, "parted_face": "The faces keep the interface's own arrangement or number of atoms, so they aren't both perfect.", "work_of_adhesion_against_a_perfect_face_J_m2": 1.32, "work_of_parting_one_layer_within_the_wire_J_m2": 2.85, "found_by": "learned potentials' searches over translations and the number of the wire's atoms, with the lowest forms relaxed in r²SCAN. The orientation and termination were chosen, and the interface was kept sharp."}, "doubts": ["Some of these results are doubtful; see the notes after them."], "in_the_perfect_crystal": [{"form": "interstitial", "r²SCAN": {"nearest_site_of_the_clean_cell_A": 1.79, "guest_to_neighbours_A": {"Cu": [1.96, 1.96, 1.96, 1.96, 1.97, 1.97]}, "guest_Voronoi_volume_A3": 7.6, "largest_move_of_the_host_A": 0.18, "guest_Bader_charge_e": -1.17}}, {"form": "in place of Cu", "r²SCAN": {"site_without_the_guest": {"neighbours": "12 Cu at a mean 2.53 Å", "Voronoi_volume_A3": 11.4}, "guest_off_that_site_A": 0.98, "guest_to_neighbours_A": {"Cu": [2.0, 2.0, 2.0, 2.01]}, "guest_Voronoi_volume_A3": 10.8, "largest_move_of_the_host_A": 0.07, "guest_Bader_charge_e": -1.06, "above_the_lowest_eV": 0.28}}], "at_the_interface": [{"form": "off its site, 0.8 Å from the plane, with one Cu site left empty 2.0 Å away", "such_places_per_nm2": 2.41, "r²SCAN": {"site_without_the_guest": {"neighbours": "1 N at a mean 1.99 Å, 7 Cu at a mean 2.53 Å and 4 Ti at a mean 2.93 Å", "Voronoi_volume_A3": 12.0}, "guest_off_that_site_A": 2.0, "guest_to_neighbours_A": {"Ti": [1.89], "Cu": [2.01, 2.02, 2.08, 2.11, 2.45]}, "guest_Voronoi_volume_A3": 9.1, "largest_move_of_the_host_A": 1.36, "guest_Bader_charge_e": -1.2, "segregation_energy_eV": -2.2}}, {"form": "interstitial, 0.8 Å from the plane", "such_places_per_nm2": 2.41, "r²SCAN": {"nearest_site_of_the_clean_cell_A": 1.81, "guest_to_neighbours_A": {"Ti": [1.91], "Cu": [2.09, 2.14, 2.18, 2.3, 2.34, 2.43]}, "guest_Voronoi_volume_A3": 9.6, "largest_move_of_the_host_A": 0.52, "guest_Bader_charge_e": -1.19, "segregation_energy_eV": -2.13}}, {"form": "in place of Cu, 0.9 Å from the plane", "such_places_per_nm2": 2.41, "r²SCAN": {"site_without_the_guest": {"neighbours": "9 Cu at a mean 2.54 Å, 1 Ti at a mean 2.67 Å and 4 N at a mean 3.41 Å", "Voronoi_volume_A3": 12.7}, "guest_off_that_site_A": 1.03, "guest_to_neighbours_A": {"Ti": [1.82], "Cu": [2.11, 2.13, 2.35, 2.46, 2.52]}, "guest_Voronoi_volume_A3": 11.3, "largest_move_of_the_host_A": 0.24, "guest_Bader_charge_e": -1.13, "segregation_energy_eV": -2.12}}, {"form": "in place of Cu, 0.8 Å from the plane", "such_places_per_nm2": 2.41, "r²SCAN": {"site_without_the_guest": {"neighbours": "9 Cu at a mean 2.48 Å and 1 Ti at a mean 2.69 Å", "Voronoi_volume_A3": 11.8}, "guest_off_that_site_A": 0.71, "guest_to_neighbours_A": {"Ti": [1.83], "Cu": [2.21, 2.24, 2.24, 2.27, 2.71]}, "guest_Voronoi_volume_A3": 10.7, "largest_move_of_the_host_A": 0.22, "guest_Bader_charge_e": -1.14, "segregation_energy_eV": -2.01}}, {"form": "interstitial, 0.7 Å from the plane", "such_places_per_nm2": 2.41, "r²SCAN": {"nearest_site_of_the_clean_cell_A": 1.44, "guest_to_neighbours_A": {"Cu": [1.9, 2.08, 2.08, 2.14], "Ti": [1.91], "N": [2.56, 2.8, 3.03]}, "guest_Voronoi_volume_A3": 9.1, "largest_move_of_the_host_A": 0.49, "guest_Bader_charge_e": -1.18, "segregation_energy_eV": -1.96}}, {"form": "interstitial, 0.9 Å from the plane", "such_places_per_nm2": 1.2, "r²SCAN": {"nearest_site_of_the_clean_cell_A": 1.33, "guest_to_neighbours_A": {"Ti": [1.83], "Cu": [2.03, 2.03]}, "guest_Voronoi_volume_A3": 10.7, "largest_move_of_the_host_A": 0.84, "guest_Bader_charge_e": -1.14, "segregation_energy_eV": -1.91}}, {"form": "off its site, 0.8 Å from the plane, with one Cu site (the roomiest) left empty 1.8 Å away", "such_places_per_nm2": 2.41, "r²SCAN": {"site_without_the_guest": {"neighbours": "13 Cu at a mean 2.70 Å", "Voronoi_volume_A3": 13.3}, "guest_off_that_site_A": 1.79, "guest_to_neighbours_A": {"Ti": [1.91], "Cu": [2.01, 2.15, 2.23, 2.27, 2.31]}, "guest_Voronoi_volume_A3": 11.2, "largest_move_of_the_host_A": 0.29, "guest_Bader_charge_e": -1.16, "segregation_energy_eV": -1.45}}, {"form": "in place of Cu, 2.7 Å from the plane (the tightest site)", "such_places_per_nm2": 2.41, "r²SCAN": {"site_without_the_guest": {"neighbours": "11 Cu at a mean 2.51 Å", "Voronoi_volume_A3": 11.5}, "guest_off_that_site_A": 0.82, "guest_to_neighbours_A": {"Cu": [1.98, 1.99, 2.01, 2.04, 2.35]}, "guest_Voronoi_volume_A3": 10.1, "largest_move_of_the_host_A": 1.3, "guest_Bader_charge_e": -1.11, "segregation_energy_eV": -0.54}}], "lowest_form": {"segregation_energy_eV": {"r²SCAN": -2.2, "PBEsol": -1.93, "RPBE": -1.96}, "agreement": "The methods agree on the sign. In r²SCAN, PBEsol and RPBE the interface binds the guest. They span 0.27 eV, or 12% of the largest."}, "cohesion": {"method": "The cell is parted between its two materials by 13 Å of vacuum, with a dipole correction, and relaxed. The change in the work of separation is the guest's energy on the faces less that in its lowest form at the interface (Rice and Wang's measure), so a positive one strengthens it and a negative one embrittles it. This is ideal brittle parting, with no plasticity, and it matters only as far as the guest gathers there. r²SCAN relaxed 3 of the potential's forms on the faces. The two materials stay joined at the cell's second interface.", "lab_check": "This sort missed its lab check, of the sign of a guest's effect on adhesion. With the guest in the lowest form that counted on either face, r²SCAN (in some cases r²SCAN+rVV10) had the right sign in 12 of 13 cases where it lowers a measured adhesion, and in 6 of 11 where it raises one (3 of 11 before we found values on oxides' faces unsound, and stopped counting them). With the guest kept on the wire's face those were 9 of 13 and 9 of 11. Most of the measurements are loose, and a bare face can be far more reactive than a real one.", "doubts": ["Some of these results are doubtful; see the notes after them."], "with_the_guest_on_the_face_of_the_wire": {"form": "0.8 Å beneath the outermost plane of the face of Cu, though open to the vacuum, with one Cu site left empty 2.6 Å away", "r²SCAN": {"site_without_the_guest": {"neighbours": "4 Cu at a mean 2.39 Å"}, "guest_off_that_site_A": 2.65, "guest_to_neighbours_A": {"Cu": [1.97, 1.97, 1.97, 1.97]}, "largest_move_of_the_host_A": 0.08, "guest_Bader_charge_e": -1.09, "change_in_work_function_eV": 0.31, "segregation_energy_eV": -3.0}, "change_in_work_of_separation_eV_per_guest": {"r²SCAN": -0.8, "PBEsol": -1.21, "RPBE": -0.67}, "at_this_coverage": {"r²SCAN": {"J_m2": -0.15, "percent_of_the_clean_work": -10.7}}, "agreement": "The methods agree on the sign. In r²SCAN, PBEsol and RPBE it lowers the work of this parting, which isn't the easiest. They span 0.54 eV, or 45% of the largest."}, "with_the_guest_on_the_face_of_the_other_material": {"form": "2.1 Å beyond the outermost plane of the face of TiN, with one Cu site left empty on the other face", "r²SCAN": {"site_without_the_guest": {"neighbours": "4 Cu at a mean 2.39 Å"}, "guest_to_neighbours_A": {"Ti": [1.63]}, "largest_move_of_the_host_A": 0.61, "guest_Bader_charge_e": -0.95, "change_in_work_function_eV": 1.23, "segregation_energy_eV": -3.87}, "change_in_work_of_separation_eV_per_guest": {"r²SCAN": -1.67, "PBEsol": -1.73, "RPBE": -1.77}, "at_this_coverage": {"r²SCAN": {"J_m2": -0.32, "percent_of_the_clean_work": -22.4}}, "agreement": "The methods agree on the sign. In r²SCAN, PBEsol and RPBE it lowers the work of separation of the interface. They span 0.10 eV, or 6% of the largest."}, "notes_on_the_results": {"doubts": ["The site that is left empty held a loosely bound atom. The value with the guest on the TiN includes that gain, while those of guests that leave no site empty don't."]}}, "structure": {"about": "The lowest form at the interface, relaxed in r²SCAN, in Å, from the guest outwards. The interface is normal to z.", "cell": [[-7.585, 5.057, 0.0], [-5.057, -7.585, 0.0], [3.792, -2.528, 23.66]], "atoms": "O 0.00 0.00 0.00; Ti 0.03 0.21 1.88; Cu -1.47 1.23 -0.62; Cu 1.45 1.28 -0.59; Cu -1.24 -1.53 -0.67; Cu 1.41 -1.44 -0.64; Cu 0.04 -0.12 -2.45; N 0.48 -1.92 1.98; N -2.05 -0.23 1.99; N 2.15 0.62 1.95; N -0.37 2.29 1.96; Cu 0.05 2.42 -2.36; Ti -1.69 -2.31 1.96; Cu -2.52 -0.11 -2.39; Cu 2.59 -0.15 -2.38; Ti 2.56 -1.49 1.94; Cu 0.01 -2.67 -2.43; Ti -2.45 1.91 1.95; Ti 1.74 2.71 1.95; Cu -1.18 3.72 -0.66; Cu -3.72 -1.32 -0.64; N 0.05 0.20 4.00; Cu 1.29 3.77 -0.57; Cu 3.90 1.09 -0.73; Cu 1.16 -3.88 -0.73; Cu 3.94 -1.35 -0.47; Cu -4.01 1.21 -0.29; Cu -2.54 2.42 -2.35; Cu 2.59 2.44 -2.35; Cu -1.28 -4.09 -0.23; Cu -2.48 -2.67 -2.36; Cu 2.59 -2.65 -2.35; Ti 0.46 -1.90 4.03; Cu -1.24 1.15 -4.15; Ti 0.87 -3.98 1.90; Cu 1.32 1.14 -4.15; Ti -2.06 -0.21 4.03; Cu -1.24 -1.39 -4.17; Cu 1.31 -1.41 -4.16; Ti 2.16 0.62 4.02; Ti -4.16 -0.64 1.93; Ti -0.37 2.31 4.03; Ti 4.27 1.00 1.89; Ti -0.74 4.40 1.92; N -1.64 -2.33 3.99; N -1.22 -4.42 1.86; N 2.58 -1.49 3.96; N -3.74 -2.76 1.94; N -2.48 1.89 3.97; N 3.02 -3.61 1.86; N 1.74 2.73 3.99; N 4.67 -1.08 1.90; Cu 0.03 4.98 -2.34; Cu -5.03 -0.11 -2.31; Cu -1.22 3.66 -4.15; Cu 1.30 3.68 -4.15; N 0.89 -4.02 3.94; Cu 0.04 -5.20 -2.39; Cu -3.77 1.13 -4.16; Cu 3.84 1.13 -4.16; Cu -3.76 -1.40 -4.15; N -4.17 -0.64 3.98; Cu -1.23 -3.94 -4.18; Cu 1.31 -3.93 -4.16; N 4.27 1.04 3.94; Cu 0.04 -0.14 -5.94; N -0.79 4.41 3.97; Cu -2.44 4.94 -2.38; Ti -1.20 -4.44 3.99; Ti 0.05 0.21 6.10; Ti -3.75 -2.74 4.03; Ti 2.99 -3.60 3.99; Ti 4.69 -1.05 4.00; Cu -6.25 -1.29 -0.24; Cu 0.05 2.38 -5.94; N 0.47 -1.89 6.13; Cu -2.49 -0.14 -5.94; Cu 2.57 -0.15 -5.95; N -2.06 -0.21 6.15; Cu 0.04 -2.67 -5.94; N 2.16 0.64 6.13; N 1.32 -6.14 1.85; N -0.37 2.32 6.15; Cu -3.74 3.66 -4.17; Ti -1.64 -2.32 6.11; Ti 2.57 -1.47 6.08; Ti -2.48 1.90 6.08; Cu -2.49 2.38 -5.95; Cu 2.56 2.38 -5.95; Ti 1.73 2.74 6.11; Cu -2.49 -2.67 -5.95; Ti 0.89 -4.00 6.08; Ti -4.17 -0.63 6.11; Ti 1.31 -6.12 3.99; Ti 4.27 1.05 6.08; Cu -1.21 6.20 -4.16; Ti -0.79 4.43 6.11; N -1.22 -4.42 6.12; N 2.99 -3.58 6.12; Cu 0.04 4.91 -5.95; N -3.75 -2.74 6.17; N 4.69 -1.05 6.12; Cu -5.01 -0.15 -5.95; Cu -1.22 1.10 -7.73; Cu 0.05 -5.21 -5.96; Cu 1.30 1.10 -7.73; Cu -1.22 -1.42 -7.73; Cu 1.30 -1.43 -7.73; Cu -2.48 4.91 -5.95; Cu -5.01 2.38 -5.95; N 0.05 0.22 8.17; Ti 0.47 -1.85 8.16; Ti -2.06 -0.16 8.17; Ti 2.20 0.64 8.16; Ti -0.38 2.28 8.17; Cu -1.22 3.62 -7.73; Cu 1.31 3.63 -7.73; N 2.57 -1.47 8.12; Cu -3.74 1.10 -7.73; Cu 3.83 1.10 -7.72; Cu -3.75 -1.42 -7.73; N -1.62 -2.33 8.25; N 1.31 -6.11 6.12; Cu -1.23 -3.95 -7.73; N 1.71 2.73 8.25; N 0.90 -3.99 8.17; N 4.25 1.06 8.17; Cu -3.75 3.64 -7.73; Ti -1.18 -4.42 8.16; Ti 2.95 -3.57 8.16; Ti -3.75 -2.73 8.20; Ti 4.68 -1.08 8.16; Cu 0.05 -0.17 -9.53; Cu 0.04 2.36 -9.53; Cu -2.48 -0.18 -9.53; Cu 2.56 -0.18 -9.52; Cu 0.03 -2.71 -9.51; Cu -1.21 6.16 -7.74; Cu -6.28 1.11 -7.73; Cu -2.49 2.35 -9.53; Cu 2.58 2.34 -9.51; N 5.10 -3.15 8.17; Cu -2.49 -2.69 -9.52; Ti 1.27 -6.09 8.16; N 3.44 -5.66 8.25; N 6.77 -0.60 8.25; Cu 1.29 -0.20 10.61; Cu 0.05 4.87 -9.52; Cu 1.40 2.41 10.34; Cu -5.02 -0.16 -9.51; Cu -1.30 -2.64 10.34; Cu -1.23 -0.16 10.68; Cu -2.47 4.89 -9.51; Cu -1.20 2.29 10.68; Cu -5.00 2.36 -9.52; Cu 1.30 -2.75 10.61; Cu 3.84 -0.18 10.61; Cu -1.22 1.08 -11.31; Cu 1.28 -1.47 -11.29; Cu 1.32 1.10 -11.34; Cu -1.20 -1.47 -11.33; Cu 3.88 2.34 10.68; Cu 3.86 -2.73 10.61; Cu -3.75 -2.73 10.79; Cu 1.33 3.57 -11.29; Cu -1.24 3.62 -11.33; Cu 1.27 -5.27 10.68; Cu -3.76 1.05 -11.33; Cu -3.77 -1.42 -11.29; Cu -1.24 -3.98 -11.30; Cu -7.54 -0.17 -9.52; Cu 6.45 -0.29 10.34; Cu 3.75 -5.34 10.34; Cu -3.71 3.63 -11.30; Cu -1.19 6.14 -11.30; Cu -6.28 1.10 -11.30; Cu -3.75 6.11 -11.29"}, "notes_on_the_results": {"doubts": ["A form that counts at the interface moves three or more of the host's atoms by over 0.6 Å in this narrow cell, so its energy may depend on the coverage. "]}, "run_times": ["relaxations with the learned potential PET-MAD, which propose the guest's sites, 4 runs (108 to 177 atoms): 90 to 924 s each on 16 vCPUs (AMD EPYC, Intel Xeon).", "r²SCAN relaxation, 4 runs (108 to 109 atoms): 102 to 119 s each on 8 vCPUs (AMD EPYC).", "r²SCAN single point, with a search for lower electronic states, in the DFT code, 3 runs (108 to 109 atoms): 39 to 44 s each on one H200.", "PBEsol stresses of the perfect crystal, for its lattice, in the DFT code (1 atoms): 4 s on 16 vCPUs (AMD EPYC).", "PBEsol single point, with a search for lower electronic states, in the DFT code, 2 runs (108 to 109 atoms): 24 to 27 s each on one H200.", "RPBE stresses of the perfect crystal, for its lattice, in the DFT code (1 atoms): 5 s on 16 vCPUs (AMD EPYC).", "RPBE single point, with a search for lower electronic states, in the DFT code, 2 runs (108 to 109 atoms): 30 s each on one H200.", "r²SCAN relaxation, 14 runs (177 to 178 atoms): 379 to 1,437 s each on 16 vCPUs (AMD EPYC, AMD EPYC 9755, Intel Xeon).", "r²SCAN single point, with a search for lower electronic states, in the DFT code, 9 runs (177 to 178 atoms): 1,264 to 4,245 s each on 16 vCPUs (AMD EPYC, Intel Xeon).", "PBEsol single point, with a search for lower electronic states, in the DFT code, 5 runs (177 atoms): 45 to 49 s each on one H100.", "RPBE single point, with a search for lower electronic states, in the DFT code, 5 runs (177 atoms): 48 to 55 s each on one H100.", "r²SCAN relaxation, 6 runs (177 to 178 atoms): 19 to 30 s each on one H100.", "r²SCAN single point, with a search for lower electronic states, in the DFT code, 3 runs (177 atoms): 74 to 81 s each on one H100."]}